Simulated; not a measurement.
{"material": "Al0.75Sc0.25N with B on 4.17% of the cation sites, stress-free", "series": ["Wurtzites with 2 B on cation sites, in a cell of 48 formula units, stress-free: the host changes", "Al0.75Sc0.25N with n B on cation sites, in a cell of 48 formula units, stress-free: the number n changes", "Al0.75Sc0.25N with 2 X on cation sites, in a cell of 48 formula units, stress-free: the element X changes"], "method": "Plane-wave PAW DFT in our DFT code, with static nuclei, in a neutral periodic cell of 48 formula units, Al34Sc12B2N48. Structures were searched with the learned potential PET-MAD, which also proposed the steps, and relaxed on r²SCAN+rVV10's forces at the k-point (¼, ¼, ¼). Values in r²SCAN, PBEsol and LDA are each relaxed again in that functional, on its own lattice, and HSE06's are single points on the r²SCAN+rVV10 structures. Energies, gaps and charges are taken on four k-points that include Γ, after a search for lower electronic states, which also tries spin in the main method, and in the others if the gap is narrow. A gap is between the last filled and the first empty level there, a defect's included. The smooth cutoff is centred at 570 eV, or 510 eV in HSE06. The cell's size and c/a are free, and it keeps its hexagonal or cubic shape. The cations are in one fixed quasi-random arrangement. Coordinations are Hoppe's effective ones, with their weighted bond lengths. The layered structure is the wurtzite's own cell, relaxed with each column's mean buckling held at zero, so it needn't be a minimum. Rock salt and zinc blende have a quasi-random arrangement of their own. Two cells' levels are lined up by the mean electrostatic potential at their N atoms. There is no vibrational, surface or interface energy.", "known_errors": ["The checks against measurements give mean differences, for r²SCAN+rVV10 unless another method is named. Our marks were set beforehand. A value's is in brackets, and changes between compositions or stresses have to be within 50% of their size, with 80% going the right way.", "The lattice constant a, against AlScN and GaScN films: 0.8% off on 13 values (mark 1%); the changes are 31% off; 9 of 9 go the right way. This met our marks.", "The ratio c/a, against AlScN, AlBN, GaScN and ZnMgO films: 0.9% off on 20 values (mark 1.5%); the changes are 33% off; 12 of 12 go the right way. This met our marks.", "The HSE06 gap, against AlScN, AlBN, AlYN and ZnMgO films: 12% off on 13 values (mark 10%); the changes are 39% off; 7 of 8 go the right way. This missed our marks.", "The dopant's share past which rock salt is lower than wurtzite, against where it first appears in films: 33% off on 4 values (mark 25%). This missed our marks. It's 49% against 35 to 40% in AlScN, 37% against 58% in ZnMgO, and 19% against 30% in AlCrN.", "Other dopants weren't checked, nor the effects of vacancies or strain.", "VASP's r²SCAN+rVV10 differs by 1% on 7 energies (of 339 meV per formula unit on average).", "In undoped crystals, on 33 energies (of 350 meV per formula unit on average), the differences from the RPA are 3% for r²SCAN+rVV10, 5% for r²SCAN, 9% for PBEsol, 6% for LDA and 4% for HSE06.", "A doped cell's stress-free phases are searched twice, the second time harder. So a lower form may remain.", "Another quasi-random arrangement of the dopants changed 36 energies between phases by 5% on average, and 27 meV per formula unit at most."], "energy_over_the_wurtzite_phase_meV_per_formula_unit": {"layered hexagonal (held flat)": {"r²SCAN+rVV10": 127.7, "r²SCAN": 136.8, "PBEsol": 96.2, "LDA": 90.2, "HSE06": 126.7, "methods_agree_on_the_sign": "yes"}, "rock salt": {"r²SCAN+rVV10": 165.1, "r²SCAN": 204.6, "PBEsol": 93.2, "LDA": 75.7, "HSE06": 169.0, "methods_agree_on_the_sign": "yes"}, "zinc blende": {"r²SCAN+rVV10": 92.0, "r²SCAN": 91.2, "PBEsol": 86.6, "LDA": 89.5, "HSE06": 96.1, "methods_agree_on_the_sign": "yes"}}, "lowest_of_these": {"r²SCAN+rVV10": "wurtzite", "r²SCAN": "wurtzite", "PBEsol": "wurtzite", "LDA": "wurtzite", "HSE06": "wurtzite"}, "changes": {"from": "AlN with Sc on 25% of the cation sites, stress-free", "the layered hexagonal (held flat) phase's energy over the wurtzite phase's, in meV per formula unit": {"r²SCAN+rVV10": 16.1, "r²SCAN": 14.5, "PBEsol": 21.4, "LDA": 23.8, "HSE06": 17.0, "methods_agree_on_the_sign": "yes"}, "the rock salt phase's energy over the wurtzite phase's, in meV per formula unit": {"r²SCAN+rVV10": 7.4, "r²SCAN": 2.2, "PBEsol": 18.7, "LDA": 22.3, "HSE06": 8.7, "methods_agree_on_the_sign": "yes"}, "the zinc blende phase's energy over the wurtzite phase's, in meV per formula unit": {"r²SCAN+rVV10": -7.8, "r²SCAN": -7.7, "PBEsol": -6.8, "LDA": -7.0, "HSE06": -7.6, "methods_agree_on_the_sign": "yes"}, "the wurtzite phase's gap, in eV": {"r²SCAN+rVV10": -0.18, "r²SCAN": -0.19, "PBEsol": -0.18, "LDA": -0.18, "HSE06": -0.19, "methods_agree_on_the_sign": "yes"}, "the wurtzite phase's last filled and first empty levels, in eV": {"HSE06": [0.11, -0.08]}}, "phases": {"wurtzite": {"search": "PET-MAD relaxed 67 starts, of which 67 kept this phase, and r²SCAN+rVV10 refined 4.", "r²SCAN+rVV10": {"a_A": 3.201, "c_A": 4.96, "c_over_a": 1.55, "mean_u": 0.3916, "least_and_most_buckling_of_a_column_A": [0.32, 0.72], "volume_per_cation_site_A3": 22.0, "by_element": {"Al": {"coordination": 4.0, "bond_A": 1.899, "bader_charge_e": 2.49}, "Sc": {"coordination": 4.0, "bond_A": 2.069, "bader_charge_e": 1.88}, "B": {"coordination": 3.8, "bond_A": 1.672, "bader_charge_e": 2.16}, "N": {"coordination": 3.7, "bond_A": 1.907, "bader_charge_e": -2.33}}}, "r²SCAN": {"a_A": 3.203, "c_A": 4.973}, "PBEsol": {"a_A": 3.207, "c_A": 4.949}, "LDA": {"a_A": 3.183, "c_A": 4.902}, "gap_eV": {"r²SCAN+rVV10": 3.75, "r²SCAN": 3.78, "PBEsol": 3.25, "LDA": 3.22, "HSE06": 4.62}}, "layered hexagonal (held flat)": {"r²SCAN+rVV10": {"a_A": 3.349, "c_A": 4.316, "c_over_a": 1.289, "mean_u": 0.5, "least_and_most_buckling_of_a_column_A": [0.0, 0.0], "volume_per_cation_site_A3": 20.96, "by_element": {"Al": {"coordination": 4.4, "bond_A": 1.953, "bader_charge_e": 2.51}, "Sc": {"coordination": 4.8, "bond_A": 2.103, "bader_charge_e": 1.88}, "B": {"coordination": 3.0, "bond_A": 1.574, "bader_charge_e": 2.23}, "N": {"coordination": 4.0, "bond_A": 1.938, "bader_charge_e": -2.34}}}, "r²SCAN": {"a_A": 3.352, "c_A": 4.326}, "PBEsol": {"a_A": 3.358, "c_A": 4.297}, "LDA": {"a_A": 3.333, "c_A": 4.253}, "gap_eV": {"r²SCAN+rVV10": 1.97, "r²SCAN": 1.99, "PBEsol": 1.58, "LDA": 1.52, "HSE06": 2.83}, "last_filled_and_first_empty_levels'_shifts_from_the_wurtzite_phase_eV": {"HSE06": [1.45, -0.34]}}, "rock salt": {"search": "PET-MAD relaxed 51 starts, of which 51 kept this phase, and r²SCAN+rVV10 refined 2.", "r²SCAN+rVV10": {"a_A": 4.176, "volume_per_cation_site_A3": 18.2, "by_element": {"Al": {"coordination": 5.7, "bond_A": 2.047, "bader_charge_e": 2.53}, "Sc": {"coordination": 5.8, "bond_A": 2.155, "bader_charge_e": 1.89}, "B": {"coordination": 3.0, "bond_A": 1.501, "bader_charge_e": 2.24}, "N": {"coordination": 5.0, "bond_A": 1.994, "bader_charge_e": -2.36}}}, "r²SCAN": {"a_A": 4.182}, "PBEsol": {"a_A": 4.176}, "LDA": {"a_A": 4.141}, "gap_eV": {"r²SCAN+rVV10": 2.25, "r²SCAN": 2.27, "PBEsol": 1.76, "LDA": 1.7, "HSE06": 3.08}, "last_filled_and_first_empty_levels'_shifts_from_the_wurtzite_phase_eV": {"HSE06": [0.93, -0.61]}}, "zinc blende": {"search": "PET-MAD relaxed 51 starts, of which 51 kept this phase, and r²SCAN+rVV10 refined 2.", "r²SCAN+rVV10": {"a_A": 4.46, "volume_per_cation_site_A3": 22.18, "by_element": {"Al": {"coordination": 4.0, "bond_A": 1.904, "bader_charge_e": 2.48}, "Sc": {"coordination": 4.0, "bond_A": 2.063, "bader_charge_e": 1.86}, "B": {"coordination": 3.9, "bond_A": 1.668, "bader_charge_e": 2.15}, "N": {"coordination": 3.7, "bond_A": 1.908, "bader_charge_e": -2.31}}}, "r²SCAN": {"a_A": 4.466}, "PBEsol": {"a_A": 4.463}, "LDA": {"a_A": 4.427}, "gap_eV": {"r²SCAN+rVV10": 3.18, "r²SCAN": 3.21, "PBEsol": 2.67, "LDA": 2.68, "HSE06": 3.97}, "last_filled_and_first_empty_levels'_shifts_from_the_wurtzite_phase_eV": {"HSE06": [-0.06, -0.71]}}}, "r²SCAN+rVV10_structure_of_the_wurtzite_phase": {"cell_A": [[9.602, 0.0, 0.0], [0.0, 11.087, 0.0], [0.0, 0.0, 9.92]], "fractional_positions": {"Al": "0.9987 0.0041 0.9998; 0.1597 0.2524 0.0033; 0.9972 0.1649 0.2512; 0.1594 0.4195 0.2483; 0.9923 0.0032 0.5040; 0.1528 0.2542 0.5006; 0.9924 0.1741 0.7523; 0.1507 0.4155 0.7539; 0.9981 0.5028 0.9970; 0.1526 0.9161 0.2597; 0.9909 0.4991 0.5013; 0.1532 0.7508 0.4966; 0.9871 0.6611 0.7459; 0.1556 0.9159 0.7464; 0.3278 0.1724 0.2614; 0.5065 0.4088 0.2595; 0.5088 0.2472 0.4991; 0.3323 0.4958 0.0071; 0.5037 0.7471 0.9993; 0.5090 0.9190 0.2590; 0.5116 0.7483 0.5057; 0.5067 0.9109 0.7462; 0.8370 0.2524 0.9935; 0.6731 0.1613 0.2572; 0.6759 0.9982 0.5055; 0.8343 0.2545 0.5074; 0.6771 0.1707 0.7477; 0.6694 0.4998 0.9907; 0.8409 0.7466 0.0042; 0.8422 0.9148 0.2540; 0.6819 0.4994 0.5099; 0.8357 0.7496 0.4966; 0.6825 0.6664 0.7552; 0.8397 0.9141 0.7495", "Sc": "0.1491 0.7473 0.0033; 0.3301 0.9972 0.0045; 0.5020 0.2545 0.0022; 0.3326 0.9934 0.4848; 0.3262 0.1636 0.7366; 0.5074 0.4190 0.7364; 0.3296 0.6707 0.2442; 0.3266 0.4965 0.4868; 0.3282 0.6702 0.7442; 0.6737 0.9964 0.9920; 0.8412 0.4175 0.2424; 0.6748 0.6656 0.2418", "B": "0.0028 0.6740 0.2569; 0.8386 0.4231 0.7550", "N": "0.0000 0.0031 0.1922; 0.1603 0.2514 0.1961; 0.9936 0.1659 0.4434; 0.1429 0.4126 0.4365; 0.9952 0.0083 0.6941; 0.1467 0.2574 0.6895; 0.9989 0.1685 0.9431; 0.1628 0.4176 0.9481; 0.0131 0.5287 0.1894; 0.1379 0.7502 0.2144; 0.9955 0.6626 0.4264; 0.1441 0.9132 0.4469; 0.9802 0.4921 0.6979; 0.1421 0.7522 0.6902; 0.9832 0.6565 0.9308; 0.1534 0.9214 0.9369; 0.3301 0.9992 0.2258; 0.5021 0.2424 0.2146; 0.3285 0.1831 0.4553; 0.5202 0.4135 0.4554; 0.3322 0.9788 0.6965; 0.5131 0.2407 0.6894; 0.3207 0.1733 0.9464; 0.4987 0.4302 0.9425; 0.3366 0.4832 0.2066; 0.5036 0.7648 0.1879; 0.3333 0.6835 0.4586; 0.5216 0.9093 0.4479; 0.3127 0.4930 0.6925; 0.5208 0.7457 0.6955; 0.3369 0.6612 0.9643; 0.5000 0.9040 0.9345; 0.6732 0.9972 0.2030; 0.8338 0.2387 0.1859; 0.6745 0.1632 0.4497; 0.8334 0.4145 0.4465; 0.6743 0.0006 0.7001; 0.8343 0.2706 0.7000; 0.6788 0.1733 0.9353; 0.8367 0.4171 0.9291; 0.6571 0.4890 0.1813; 0.8662 0.7475 0.1979; 0.6716 0.6612 0.4508; 0.8356 0.9151 0.4451; 0.7050 0.4988 0.7043; 0.8353 0.7526 0.6877; 0.6731 0.6681 0.9517; 0.8504 0.9060 0.9404"}}, "run_times": ["one phase's search with PET-MAD, and its r²SCAN+rVV10 relaxations in our DFT code, 6 runs (96 atoms): 88 to 334 s each on 8 vCPUs (AMD EPYC, Intel Xeon).", "one route's r²SCAN+rVV10 relaxations and elastic bands in our DFT code, with starts and steps from PET-MAD (96 atoms): 1,107 s on 8 vCPUs (Intel Xeon).", "r²SCAN+rVV10 single points in our DFT code, with a search for lower electronic states and Bader charges (96 atoms): 524 s on 8 vCPUs (AMD EPYC).", "the phases, bands and saddle relaxed again in r²SCAN, in our DFT code, with steps from PET-MAD (96 atoms): 865 s on 8 vCPUs (Intel Xeon).", "r²SCAN single points in our DFT code, with a search for lower electronic states (96 atoms): 252 s on 8 vCPUs (AMD EPYC).", "the phases, bands and saddle relaxed again in PBEsol, in our DFT code, with steps from PET-MAD (96 atoms): 358 s on 8 vCPUs (AMD EPYC).", "PBEsol single points in our DFT code, with a search for lower electronic states (96 atoms): 184 s on 8 vCPUs (Intel Xeon).", "the phases, bands and saddle relaxed again in LDA, in our DFT code, with steps from PET-MAD (96 atoms): 1,103 s on 8 vCPUs (Intel Xeon).", "LDA single points in our DFT code, with a search for lower electronic states (96 atoms): 61 s on 8 vCPUs (AMD EPYC).", "HSE06 single points in our DFT code, with a search for lower electronic states (96 atoms): 39 s on one H100."]}